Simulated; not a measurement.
{"formula": "CaTiPt", "space_group": "P4/nmm", "property": "Bader charges", "method": {"name": "r²SCAN, with Bader's analysis of the density", "program": "our DFT code", "known_error": "In our tests on over 100 crystals, our DFT code's and VASP's mean charges of an element differed by 0.01 e in the median, and by about 0.3 e at most, in perchlorates, where our DFT code's match a calculation with all the electrons."}, "notes": ["A Bader charge is not an oxidation state: in a salt it's usually smaller, and in an alloy it also counts how the atoms share the space.", "Our own script averages the atoms' charges, and gives any maximum of the density on a bond between two like atoms of a non-metal or metalloid to those atoms.", "Electrons between the atoms, as in an electride, count as an atom's unless the density has a maximum there.", "The values leave out spin–orbit coupling."], "values": {"mean_charges_e": {"Ca": 1.36, "Ti": 1.34, "Pt": -2.7}, "mean_basin_volumes_Å3": {"Ca": 15.9, "Ti": 11.7, "Pt": 40.5}}, "structure": {"origin_choice": 2, "cell": {"a": 4.426, "c": 6.943}, "sites": [["Ca", "2c", 0.25, 0.25, 0.361], ["Ti", "2a", 0.75, 0.25, 0], ["Pt", "2c", 0.25, 0.25, 0.8183]], "relaxed_in": "r²SCAN", "starting_structure": "a calculated one from the Alexandria database"}, "ground_state": {"method": "r²SCAN", "program": "our DFT code", "energy_above_hull_meV_per_atom": 27, "magnetic_order": "none"}, "run_times": {"this_property": ["Our DFT code, r²SCAN single point with Bader charges (6 atoms, 640 k-points): 23 s on 4 vCPUs (Intel Xeon)."]}}